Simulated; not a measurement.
{"material": "amorphous SiO₂/largely crystalline HfO₂ with an oxide layer of 75% Ti and 25% Ta", "family": "dipole layers between amorphous silica and largely crystalline hafnia", "design": {"dopant": "Ti", "codopant": "Ta", "share": 25}, "added_cations_1e14_per_cm2": {"Ta": 1.81, "Ti": 5.44}, "method": "Learned potentials made this structure. NEP89 quenched the two films, and PET-MAD relaxed them, and then, with every mass set to 25 u, melted the middle of the stack at 5000 K, held it at 3200 K for 4.5 ps, cooled it to 1400 K in 9 ps and then to 100 K, and relaxed it. r²SCAN at 500 eV (PAW, Γ point, dipole correction) then relaxed it for up to 12 steps, towards 0.12 eV/Å. Atoms tagged 0 stayed where the potentials put them, and those tagged 2 moved as one body. The undoped stacks' and crystalline oxides' values were calculated beforehand in the DFT code, with the same PAW files. A threshold shift is the vacuum step of a blank, which is the same stack with a layer of HfO₂, less this stack's.", "check_against_measurements": "This method missed its check: for six elements, differences between mean shifts were 0.32 V off, where 0.25 was allowed and predicting no change gives 0.44. That supports a large change's direction, and not its size. The other quantities are unchecked. Measured with Ti alone, in other stacks: about +0.25 V for 1 nm of its oxide (Maeng et al., Applied Physics Letters 96, 082905, 2010).", "limits": "There is no silicon channel, gate metal or fixed charge, and the layer was put at the interface by hand. The potentials have no explicit long-range electrostatics. PET-MAD's energies favour large dipoles more than r²SCAN's do, so it probably exaggerates differences between layers. The slab's free faces can set its gap. The melt's height is fixed by an assumed volume for each oxide, which the added thickness mostly repeats.", "note": "This is one small glass. Its step scatters from glass to glass by 0.6 to 1.2 V, depending on the layer, so only the mean of many is a prediction. A state's shares are as the DFT code divides it among the atoms, and another division would give other shares.", "zero_of_the_shifts": "The blank only adds HfO₂ to HfO₂, which should shift nothing, yet its vacuum step lies 0.26 ± 0.05 V from that of the stack with no layer, for an unknown cause. So the zero of these shifts is unsure by about that much, and those from the blank were mostly more negative than the measured ones.", "threshold_shift_of_all_cells_V": {"mean": -0.002, "standard_error": 0.066, "cells": 128, "mean_from_the_stack_with_no_layer": 0.263}, "r2SCAN": {"vacuum_step_hafnia_less_silica_eV": -1.432, "slab_gap_eV": 3.369, "highest_filled_state_shares": {"O": 0.93, "Si": 0.0, "Hf": 0.03, "Ti": 0.03, "Ta": 0.0}, "lowest_empty_state_shares": {"O": 0.23, "Si": 0.0, "Hf": 0.04, "Ti": 0.64, "Ta": 0.09}, "threshold_shift_V": -0.127, "largest_force_left_eV_per_angstrom": 0.102, "dopants": {"Ta": {"effective_coordination_number": 5.29, "oxygen_bond_angstrom": 1.975, "share_of_its_oxygens_on_Si": 0.27, "share_of_its_oxygens_on_Hf": 0.45}, "Ti": {"effective_coordination_number": 4.23, "oxygen_bond_angstrom": 1.859, "share_of_its_oxygens_on_Si": 0.23, "share_of_its_oxygens_on_Hf": 0.65}}, "Si_O_Si_bridges": 43, "oxygens_on_one_Si": 10, "O_O_bonds": 0}, "structure_from_the_learned_potentials": {"cell_angstrom": [10.5, 10.5, 29.0], "elements": "O O Si O O O O Si Si O O Si O O O Si O O Si Si Si O O Si O O O Si O O Si Si O O O O O Si Si O O O Si Si O O Si O O Si O O O O O O O O O Si O Si Si O O O O Si Si O O Si O Hf O Hf O Hf Hf O O Hf Hf O O O O Hf O O O O O O O Hf O Hf O Hf O Hf O O Hf O O Hf O O O Hf O Hf O O O O O Hf O O O Hf O O O O Hf Hf O Hf Hf Hf O O O Hf O O O O O Hf O Ti O O Ti O O Ti O O Ta O O O Ti O O Ta O O O Ti Ti O O", "tags": "0111010001010011100100100000110011000100101011101110101000011010111101111122111211212222112221121111121221112222222211111211121212211212222112221111111111111111111111111", "positions_angstrom": [[2.293, 9.936, 7.089], [7.707, 0.78, 10.142], [4.103, 6.236, 11.331], [6.694, 4.706, 10.646], [10.026, 10.475, 7.295], [0.237, 6.537, 9.708], [7.614, 9.796, 5.986], [3.198, 8.731, 6.495], [0.568, 2.601, 8.563], [5.725, 2.681, 11.976], [9.346, 1.275, 5.198], [4.478, 1.871, 11.316], [1.461, 1.271, 8.57], [9.196, 4.045, 5.329], [4.768, 5.16, 12.324], [6.567, 6.073, 9.706], [8.878, 2.23, 14.293], [6.15, 9.936, 8.142], [1.002, 10.329, 7.989], [10.09, 2.472, 13.253], [3.392, 6.002, 7.371], [3.493, 7.612, 7.648], [8.026, 6.737, 9.935], [0.441, 7.893, 5.695], [5.853, 1.203, 6.18], [0.282, 7.858, 7.336], [1.754, 5.787, 7.438], [6.083, 5.442, 6.637], [0.303, 3.903, 13.74], [5.086, 0.572, 10.502], [0.398, 6.431, 8.147], [9.341, 2.633, 6.118], [9.222, 2.525, 11.861], [3.71, 2.886, 10.294], [2.081, 8.043, 5.423], [0.166, 2.857, 7.021], [4.703, 9.292, 6.013], [2.99, 4.153, 9.605], [6.062, 10.117, 6.525], [10.09, 9.16, 5.114], [1.2, 7.489, 13.648], [6.029, 2.026, 8.641], [2.281, 8.343, 12.74], [9.2, 10.286, 5.89], [0.86, 9.333, 9.241], [1.475, 3.762, 9.21], [6.466, 4.762, 15.079], [9.614, 5.577, 7.551], [10.142, 0.389, 10.922], [6.095, 4.249, 12.121], [9.674, 2.442, 9.358], [6.267, 6.156, 8.08], [2.997, 9.463, 13.631], [4.55, 5.86, 6.17], [3.476, 1.442, 12.528], [10.116, 6.56, 5.183], [7.469, 5.895, 5.864], [5.995, 3.833, 6.641], [8.076, 2.392, 7.098], [6.27, 0.603, 9.367], [1.515, 9.198, 11.646], [9.087, 5.544, 5.974], [9.098, 1.545, 10.567], [3.85, 4.76, 8.341], [9.762, 5.876, 11.923], [8.119, 4.831, 18.258], [5.268, 6.83, 10.355], [0.249, 9.444, 10.714], [6.465, 2.39, 7.123], [6.843, 3.533, 16.111], [2.9, 5.442, 10.585], [9.455, 6.835, 10.683], [8.083, 7.382, 18.092], [8.122, 0.8, 19.762], [4.628, 0.527, 21.877], [8.12, 1.788, 23.456], [5.213, 1.756, 17.814], [1.225, 5.978, 19.755], [1.195, 0.915, 19.843], [6.366, 2.94, 23.885], [4.393, 9.896, 18.305], [8.927, 6.068, 16.485], [9.866, 4.374, 22.354], [9.888, 4.679, 20.256], [4.627, 5.776, 21.871], [9.873, 0.498, 23.83], [1.117, 0.532, 21.872], [4.622, 7.036, 23.453], [9.605, 3.957, 16.384], [2.734, 9.826, 20.203], [9.876, 8.189, 23.883], [8.123, 8.504, 22.07], [4.625, 8.503, 22.064], [6.915, 4.459, 13.522], [9.071, 6.226, 14.452], [4.621, 1.789, 23.456], [7.062, 6.06, 15.851], [4.634, 5.895, 19.767], [9.545, 0.796, 16.315], [6.372, 8.647, 18.43], [6.771, 0.971, 15.625], [1.118, 1.789, 23.455], [6.34, 7.166, 19.957], [1.117, 3.256, 22.063], [1.119, 7.04, 23.45], [0.834, 10.344, 18.149], [2.85, 4.755, 20.186], [6.398, 3.378, 18.382], [6.377, 0.498, 23.828], [4.62, 3.25, 22.061], [2.87, 5.747, 23.815], [9.873, 9.626, 22.356], [8.116, 5.782, 21.872], [2.869, 4.37, 22.351], [8.118, 3.255, 22.065], [1.112, 5.78, 21.87], [5.004, 4.832, 18.034], [4.509, 7.311, 18.186], [6.403, 1.994, 19.974], [1.379, 7.891, 15.761], [2.908, 1.862, 19.752], [2.87, 8.187, 23.881], [0.857, 2.518, 17.715], [4.626, 0.88, 19.71], [9.904, 1.957, 19.917], [6.371, 5.747, 23.829], [9.984, 7.873, 16.542], [6.37, 8.188, 23.886], [9.833, 8.722, 18.476], [6.376, 9.622, 22.359], [8.128, 0.531, 21.874], [9.754, 3.51, 18.575], [8.077, 6.126, 19.813], [6.369, 4.373, 22.355], [6.38, 4.617, 20.186], [9.868, 2.94, 23.883], [2.87, 0.497, 23.823], [8.122, 7.036, 23.457], [2.869, 2.938, 23.881], [9.877, 9.904, 20.241], [8.129, 9.881, 18.334], [1.122, 8.506, 22.059], [9.867, 5.748, 23.825], [2.873, 9.622, 22.356], [9.963, 7.191, 19.787], [3.064, 8.514, 18.833], [8.136, 2.22, 18.061], [2.922, 7.22, 20.112], [4.118, 5.808, 16.558], [3.917, 0.822, 15.302], [0.777, 1.342, 13.26], [8.135, 2.042, 15.895], [5.986, 9.206, 16.556], [1.538, 7.876, 18.028], [2.512, 0.762, 14.041], [4.875, 5.046, 15.119], [1.432, 9.988, 15.485], [0.835, 5.785, 15.483], [10.485, 5.788, 13.609], [0.61, 5.06, 18.036], [9.588, 8.392, 11.083], [1.113, 3.946, 16.187], [3.425, 7.423, 12.135], [2.796, 4.568, 16.682], [1.67, 2.211, 15.426], [5.267, 0.362, 16.463], [0.728, 0.866, 16.583], [3.209, 7.243, 15.901], [6.339, 9.914, 20.139]]}, "structure_after_r2SCAN": {"cell_angstrom": [10.5, 10.5, 29.0], "elements": "O O Si O O O O Si Si O O Si O O O Si O O Si Si Si O O Si O O O Si O O Si Si O O O O O Si Si O O O Si Si O O Si O O Si O O O O O O O O O Si O Si Si O O O O Si Si O O Si O Hf O Hf O Hf Hf O O Hf Hf O O O O Hf O O O O O O O Hf O Hf O Hf O Hf O O Hf O O Hf O O O Hf O Hf O O O O O Hf O O O Hf O O O O Hf Hf O Hf Hf Hf O O O Hf O O O O O Hf O Ti O O Ti O O Ti O O Ta O O O Ti O O Ta O O O Ti Ti O O", "tags": "0111010001010011100100100000110011000100101011101110101000011010111101111122111211212222112221121111121221112222222211111211121212211212222112221111111111111111111111111", "positions_angstrom": [[2.293, 9.936, 7.089], [7.702, 0.781, 10.136], [4.068, 6.234, 11.345], [6.651, 4.696, 10.663], [10.026, 10.475, 7.295], [0.207, 6.537, 9.706], [7.614, 9.796, 5.986], [3.198, 8.731, 6.495], [0.568, 2.601, 8.563], [5.676, 2.671, 12.011], [9.346, 1.275, 5.198], [4.445, 1.86, 11.323], [1.461, 1.271, 8.57], [9.196, 4.045, 5.329], [4.727, 5.155, 12.336], [6.531, 6.061, 9.713], [8.797, 2.228, 14.314], [6.15, 9.936, 8.142], [1.002, 10.329, 7.989], [10.011, 2.476, 13.274], [3.392, 6.002, 7.371], [3.493, 7.612, 7.648], [7.984, 6.727, 9.939], [0.441, 7.893, 5.695], [5.853, 1.203, 6.18], [0.282, 7.858, 7.336], [1.754, 5.787, 7.438], [6.083, 5.442, 6.637], [0.211, 3.909, 13.731], [5.071, 0.577, 10.502], [0.398, 6.431, 8.147], [9.341, 2.633, 6.118], [9.17, 2.516, 11.87], [3.695, 2.885, 10.298], [2.081, 8.043, 5.423], [0.166, 2.857, 7.021], [4.703, 9.292, 6.013], [2.983, 4.153, 9.603], [6.062, 10.117, 6.525], [10.09, 9.16, 5.114], [1.15, 7.479, 13.693], [6.029, 2.026, 8.641], [2.224, 8.319, 12.769], [9.2, 10.286, 5.89], [0.875, 9.338, 9.241], [1.47, 3.766, 9.205], [6.383, 4.762, 15.1], [9.614, 5.577, 7.551], [10.159, 0.413, 10.912], [6.049, 4.24, 12.138], [9.676, 2.452, 9.367], [6.267, 6.156, 8.08], [2.92, 9.463, 13.653], [4.55, 5.86, 6.17], [3.416, 1.42, 12.518], [10.116, 6.56, 5.183], [7.469, 5.895, 5.864], [5.995, 3.833, 6.641], [8.076, 2.392, 7.098], [6.26, 0.605, 9.369], [1.45, 9.136, 11.658], [9.087, 5.544, 5.974], [9.087, 1.548, 10.565], [3.85, 4.76, 8.341], [9.716, 5.954, 11.944], [8.02, 4.847, 18.282], [5.23, 6.82, 10.36], [0.224, 9.452, 10.694], [6.465, 2.39, 7.123], [6.737, 3.53, 16.137], [2.877, 5.442, 10.582], [9.416, 6.861, 10.664], [7.974, 7.407, 18.123], [8.004, 0.83, 19.788], [4.506, 0.571, 21.903], [7.998, 1.833, 23.482], [5.122, 1.756, 17.838], [1.116, 6.03, 19.778], [1.088, 0.946, 19.866], [6.244, 2.984, 23.91], [4.27, 9.916, 18.337], [8.859, 6.072, 16.509], [9.744, 4.419, 22.379], [9.767, 4.713, 20.278], [4.506, 5.821, 21.897], [9.751, 0.543, 23.856], [0.995, 0.577, 21.898], [4.5, 7.081, 23.479], [9.514, 3.954, 16.413], [2.611, 9.856, 20.237], [9.754, 8.234, 23.908], [8.002, 8.549, 22.095], [4.503, 8.548, 22.09], [6.851, 4.456, 13.552], [8.987, 6.224, 14.472], [4.499, 1.833, 23.482], [6.989, 6.042, 15.891], [4.524, 5.919, 19.794], [9.48, 0.836, 16.372], [6.261, 8.66, 18.47], [6.709, 0.969, 15.666], [0.996, 1.834, 23.48], [6.228, 7.195, 19.989], [0.995, 3.301, 22.089], [0.998, 7.084, 23.475], [0.752, 10.342, 18.184], [2.731, 4.796, 20.198], [6.292, 3.398, 18.4], [6.255, 0.543, 23.853], [4.498, 3.295, 22.087], [2.748, 5.791, 23.841], [9.751, 9.671, 22.382], [7.994, 5.827, 21.898], [2.747, 4.414, 22.376], [7.996, 3.3, 22.091], [0.99, 5.824, 21.895], [4.907, 4.861, 18.055], [4.402, 7.334, 18.217], [6.29, 2.034, 20.005], [1.287, 7.892, 15.798], [2.802, 1.885, 19.792], [2.748, 8.231, 23.907], [0.784, 2.53, 17.779], [4.516, 0.903, 19.735], [9.789, 1.983, 19.956], [6.249, 5.792, 23.855], [9.897, 7.886, 16.582], [6.248, 8.233, 23.912], [9.706, 8.754, 18.501], [6.254, 9.667, 22.384], [8.006, 0.576, 21.9], [9.65, 3.524, 18.613], [7.97, 6.147, 19.835], [6.247, 4.418, 22.381], [6.266, 4.65, 20.208], [9.746, 2.985, 23.908], [2.748, 0.542, 23.849], [8.0, 7.081, 23.483], [2.747, 2.983, 23.907], [9.752, 9.934, 20.258], [8.008, 9.911, 18.36], [1.001, 8.551, 22.085], [9.745, 5.793, 23.851], [2.752, 9.667, 22.382], [9.847, 7.224, 19.81], [2.952, 8.542, 18.87], [8.031, 2.24, 18.087], [2.82, 7.259, 20.161], [4.053, 5.839, 16.575], [3.837, 0.856, 15.312], [0.699, 1.344, 13.301], [8.064, 2.064, 15.928], [5.857, 9.206, 16.594], [1.441, 7.852, 18.067], [2.445, 0.763, 14.046], [4.791, 5.062, 15.129], [1.366, 9.996, 15.52], [0.716, 5.792, 15.536], [10.405, 5.79, 13.631], [0.495, 5.077, 18.07], [9.52, 8.433, 11.001], [1.036, 3.957, 16.263], [3.383, 7.402, 12.181], [2.713, 4.61, 16.707], [1.591, 2.232, 15.47], [5.191, 0.375, 16.477], [0.668, 0.876, 16.614], [3.117, 7.256, 15.933], [6.217, 9.951, 20.161]]}, "run_times": ["melt and quench of 2 cells with the learned potential PET-MAD, 64 runs (169 atoms): 2,321 to 8,262 s each on 4 vCPUs (AMD EPYC, Intel Xeon).", "r²SCAN relaxation, 128 runs (169 atoms): 108 to 1,834 s each on 16 vCPUs (AMD EPYC, Intel Xeon).", "HSE06 single point, 4 runs (169 atoms): 456 to 996 s each on 16 vCPUs (AMD EPYC, Intel Xeon)."]}